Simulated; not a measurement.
{"material": "amorphous In₈₁Mg₁₉ oxide", "family": "amorphous oxide semiconductors", "design": {"base": "In", "second": "Mg", "second_percent": 19, "third": null, "third_percent": 0, "fourth": null, "fourth_percent": 0}, "nominal_atomic_percent": {"In": 33.68, "Mg": 7.9, "O": 58.42}, "method": "One cell of this glass, which learned potentials quenched from the melt and DFT then relaxed. One cell's values scatter about the glass's. Springs kept the hot anions from pairing. So fast a quench leaves more disorder than a real glass has, and the composition may really crystallise or unmix. VASP then calculated the cells in r²SCAN+rVV10 at one k-point, without spin. A cell counts as relaxed if no force is over 0.15 eV/Å. A learned potential proposes how the ions follow a strain or a field, and directions in which it slides are pinned. That can leave one cell's modulus a fifth too high. The moduli are Voigt's averages, an upper bound. Neighbours are counted within 1.32 times the cation's usual distance to its three nearest anions, and their means are over the cations. The mean bond length averages each kind of bond's median. The formation energy is from the elements' crystals and molecules, whose runs had their own cutoff and k-meshes, with no correction. The electrons' responses are plain r²SCAN's. ε∞ is from our DFT code, by perturbation theory on a 3×3×3 mesh, with the cells as VASP had relaxed them. The ions' part of κ is VASP's, with Born charges from a finite field at one k-point. The spectrum is VASP's, of independent electrons on a 3×3×3 mesh, with the empty bands raised by HSE06's shift. Tauc's line is fitted where α is 30,000 to 200,000 per cm, and no gap is given where it ends well below the cells' lowest transitions. The index is at 633 nm, from our DFT code's ε∞, with that spectrum's dispersion.", "check_against_measurements": {"summary": "Against measurements on dense films and bulk glasses of oxides and oxynitrides, this method's mean error, and its root-mean-square error in a change, were: density 1% low and 5% (45 cases); Young's modulus 18% low and 21% (29 cases); index 1% high and 3% (34 cases); dielectric constant κ 3% low and 37% (76 cases); Tauc gap 13% low and 23% (31 cases, and 1 with no value). Over amorphous materials of all sorts, they were 1% high and 2% for 50 bond lengths, and 1% high and 13% for 53 coordination numbers. No formation energy or thermal conductivity was compared. Those cases had ε∞ from VASP's finite field at one k-point, so the index and κ with our DFT code's ε∞ haven't been compared with measurements.", "properties": {"density": {"bar": "met", "least_change_taken_as_resolved": "12%"}, "Young's modulus": {"bar": "missed, with an error in a change of 21% (23% among films), against a bar of 11% and 64% for predicting no change", "least_change_taken_as_resolved": "26%"}, "refractive index": {"bar": "missed, with an error in a change of 4.1% among films, against a bar of 3.5% and 19% for predicting no change", "least_change_taken_as_resolved": "7%"}, "dielectric constant κ": {"bar": "missed, with an error in a change of 37% (45% among films), against a bar of 15% and 90% for predicting no change", "least_change_taken_as_resolved": "57%"}, "mean bond length": {"bar": "missed, with an error in a change of 2.7% among films, against a bar of 2% and 22% for predicting no change", "least_change_taken_as_resolved": "4%"}, "mean coordination number": {"bar": "missed, with an error in a change of 13% (15% among films), against a bar of 10% and 69% for predicting no change", "least_change_taken_as_resolved": "17%"}}}, "atoms_in_the_cell": {"In": 34, "Mg": 8, "O": 59}, "density_g_per_cm3": 6.466, "mean_coordination": 5.524, "mean_bond_length_angstrom": 2.149, "formation_energy_ev_per_atom": -1.963, "static_dielectric_constant": 17.047, "refractive_index": 2.143, "electronic_dielectric_constant": 4.325, "hse06_gap_between_levels_at_gamma_ev": 2.335, "failures": ["It gave no elastic constants. They came out unstable, which this method's noise can cause."], "structure_from_the_learned_potential": {"cubic_cell_side_angstrom": 10.92, "positions_angstrom": {"In": [[6.373, 8.299, 8.307], [3.066, 1.181, 1.594], [0.845, 6.561, 8.39], [2.19, 0.361, 5.113], [10.27, 8.254, 2.645], [5.682, 0.103, 3.759], [10.294, 0.613, 0.297], [2.07, 6.097, 3.285], [8.666, 5.966, 8.032], [3.516, 7.014, 0.118], [4.862, 4.339, 2.143], [4.454, 2.188, 9.75], [4.901, 0.581, 6.891], [1.473, 3.254, 3.567], [7.482, 0.266, 8.679], [6.881, 1.93, 0.87], [1.758, 1.057, 8.563], [9.144, 3.167, 9.58], [0.182, 6.081, 0.459], [6.56, 5.559, 5.334], [10.068, 0.228, 3.706], [7.74, 2.595, 4.306], [1.507, 3.719, 9.911], [2.034, 3.763, 6.612], [0.682, 8.094, 5.462], [2.532, 9.197, 2.597], [8.952, 8.376, 10.525], [4.406, 8.19, 5.42], [4.234, 5.509, 7.951], [6.69, 5.259, 10.54], [10.534, 9.81, 7.764], [7.899, 8.643, 5.229], [9.826, 5.143, 5.056], [8.094, 5.5, 2.405]], "Mg": [[10.248, 2.05, 6.559], [6.988, 3.163, 7.338], [3.125, 9.113, 8.03], [4.521, 3.219, 4.97], [9.977, 3.301, 1.673], [5.396, 7.487, 2.655], [1.149, 9.177, 10.743], [4.506, 9.89, 10.732]], "O": [[6.98, 1.302, 2.776], [5.342, 4.34, 6.592], [3.606, 5.933, 1.905], [0.757, 2.838, 8.092], [4.94, 0.825, 0.502], [0.714, 9.613, 3.88], [6.303, 6.06, 1.578], [3.527, 2.824, 2.743], [2.965, 8.698, 9.953], [8.182, 6.554, 4.256], [2.501, 2.011, 10.582], [9.136, 3.987, 3.353], [9.782, 9.01, 6.029], [10.288, 5.095, 9.494], [9.324, 6.845, 1.311], [1.879, 10.501, 1.105], [4.318, 8.613, 1.457], [7.521, 4.377, 8.806], [4.978, 6.198, 9.763], [3.195, 2.031, 6.026], [5.952, 1.776, 8.338], [6.196, 9.701, 9.776], [8.734, 1.967, 7.879], [3.63, 0.189, 8.63], [9.728, 1.428, 2.072], [3.638, 10.879, 3.401], [0.701, 0.451, 6.727], [2.615, 7.877, 4.331], [3.359, 3.646, 8.633], [9.106, 1.308, 5.138], [10.307, 6.24, 6.838], [4.484, 7.689, 7.456], [1.283, 7.614, 1.632], [0.118, 6.639, 4.048], [1.145, 1.272, 3.57], [10.1, 9.521, 0.873], [7.282, 7.11, 6.784], [5.073, 6.566, 4.353], [6.124, 3.991, 3.775], [5.519, 3.499, 0.268], [8.793, 9.439, 3.468], [2.77, 4.529, 4.609], [10.76, 2.694, 10.815], [0.267, 3.525, 5.409], [0.72, 4.55, 2.014], [7.696, 7.007, 9.627], [3.542, 9.996, 6.138], [5.995, 9.025, 4.153], [8.774, 9.536, 8.791], [10.91, 7.741, 9.896], [2.296, 5.748, 7.179], [1.312, 8.488, 7.423], [8.275, 1.211, 10.46], [5.839, 1.612, 5.271], [8.095, 4.151, 5.968], [0.437, 10.703, 9.545], [6.57, 10.038, 6.939], [8.22, 3.937, 0.707], [1.935, 5.737, 10.226]]}}, "structure_relaxed_by_dft": {"cubic_cell_side_angstrom": 10.9, "positions_angstrom": {"In": [[6.341, 8.265, 8.313], [3.051, 1.19, 1.635], [0.845, 6.559, 8.374], [2.165, 0.333, 5.091], [10.241, 8.235, 2.64], [5.671, 0.123, 3.769], [10.286, 0.616, 0.296], [2.077, 6.092, 3.272], [8.643, 5.939, 7.988], [3.524, 6.987, 0.116], [4.864, 4.35, 2.142], [4.447, 2.182, 9.758], [4.873, 0.591, 6.886], [1.474, 3.254, 3.557], [7.462, 0.263, 8.661], [6.879, 1.917, 0.874], [1.762, 1.064, 8.543], [9.137, 3.161, 9.543], [0.169, 6.073, 0.446], [6.529, 5.56, 5.312], [10.052, 0.23, 3.692], [7.734, 2.594, 4.309], [1.509, 3.718, 9.906], [2.03, 3.753, 6.6], [0.678, 8.056, 5.468], [2.535, 9.166, 2.597], [8.911, 8.374, 10.506], [4.393, 8.165, 5.402], [4.22, 5.492, 7.927], [6.681, 5.252, 10.512], [10.518, 9.801, 7.759], [7.891, 8.631, 5.239], [9.816, 5.133, 5.038], [8.066, 5.479, 2.397]], "Mg": [[10.231, 2.046, 6.551], [6.958, 3.154, 7.316], [3.122, 9.097, 8.02], [4.499, 3.195, 4.92], [9.952, 3.295, 1.669], [5.534, 7.581, 2.672], [1.147, 9.155, 10.728], [4.497, 9.87, 10.74]], "O": [[6.976, 1.302, 2.783], [5.318, 4.328, 6.558], [3.48, 5.787, 1.801], [0.739, 2.838, 8.085], [4.935, 0.819, 0.535], [0.726, 9.611, 3.901], [6.273, 6.075, 1.567], [3.589, 2.799, 2.814], [2.968, 8.674, 9.94], [8.155, 6.558, 4.233], [2.504, 2.027, 10.61], [9.124, 3.977, 3.353], [9.768, 8.992, 6.026], [10.26, 5.087, 9.456], [9.289, 6.835, 1.306], [1.905, 10.471, 1.096], [4.322, 8.562, 1.479], [7.496, 4.36, 8.783], [4.983, 6.198, 9.723], [3.176, 2.014, 6.003], [5.935, 1.773, 8.337], [6.205, 9.662, 9.805], [8.71, 1.956, 7.851], [3.625, 0.188, 8.635], [9.689, 1.426, 2.067], [3.637, 10.835, 3.41], [0.702, 0.458, 6.71], [2.598, 7.853, 4.339], [3.35, 3.624, 8.61], [9.096, 1.299, 5.134], [10.301, 6.243, 6.806], [4.466, 7.665, 7.435], [1.275, 7.608, 1.622], [0.117, 6.623, 4.028], [1.171, 1.271, 3.504], [10.084, 9.508, 0.874], [7.254, 7.099, 6.761], [5.053, 6.56, 4.281], [6.147, 3.998, 3.758], [5.514, 3.497, 0.271], [8.765, 9.426, 3.462], [2.761, 4.534, 4.605], [10.742, 2.692, 10.798], [0.267, 3.505, 5.394], [0.692, 4.533, 1.995], [7.685, 6.988, 9.593], [3.533, 9.973, 6.135], [6.001, 9.023, 4.16], [8.759, 9.528, 8.774], [10.869, 7.739, 9.87], [2.286, 5.74, 7.153], [1.314, 8.481, 7.419], [8.265, 1.212, 10.432], [5.84, 1.626, 5.281], [8.089, 4.17, 5.978], [0.451, 10.69, 9.531], [6.539, 10.017, 6.942], [8.205, 3.943, 0.707], [1.926, 5.742, 10.174]]}}, "run_times": ["melt and quench on the learned potential PET-MAD-S 1.6, 6 runs (101 atoms): 5,435 to 9,519 s each on 4 vCPUs (Intel Xeon).", "r²SCAN response to a field in our DFT code, 4 runs (101 atoms): 26 to 29 s each on one H100."]}